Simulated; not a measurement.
{"formula": "KTi2Cl7", "space_group": "P2_1/m", "property": "Bader charges", "method": {"name": "r²SCAN+U+rVV10 (U = 1.4 eV on Ti), with Bader's analysis of the density", "program": "our DFT code", "known_error": "In our tests on over 100 crystals, our DFT code's and VASP's mean charges of an element differed by 0.01 e in the median, and by about 0.3 e at most, in perchlorates, where our DFT code's match a calculation with all the electrons."}, "notes": ["Sites are numbered by element in the order of the structure's list, and are given only where an element's atoms differ by 0.05 e or more.", "A Bader charge is not an oxidation state: in a salt it's usually smaller, and in an alloy it also counts how the atoms share the space.", "Our own script averages the atoms' charges, and gives any maximum of the density on a bond between two like atoms of a non-metal or metalloid to those atoms.", "The remaining notes are on the crystal's structure and ground state.", "In our tests on five chlorides and bromides, the gap in r²SCAN with a U was up to 1.5 eV too narrow.", "r²SCAN+U+rVV10 can choose the wrong magnetic order, or give one to a crystal that really has none.", "A U can give moments to a compound with one d electron that really has none, as it does the metal SrVO₃, and VO₂, whose ions really pair."], "values": {"mean_charges_e": {"K": 0.91, "Ti": 1.9, "Cl": -0.67}, "charges_of_unlike_sites_e": {"Cl1": -0.7, "Cl2": -0.7, "Cl3": -0.7, "Cl4": -0.63, "Cl5": -0.68}, "mean_basin_volumes_Å3": {"K": 23.5, "Ti": 9.5, "Cl": 29.6}}, "structure": {"cell": {"a": 6.182, "b": 11.52, "c": 7.008, "beta": 90.83}, "sites": [["K", "2e", 0.0607, 0.25, 0.367], ["Ti", "4f", 0.4007, 0.1086, 0.8507], ["Cl", "2e", 0.0965, 0.25, 0.8652], ["Cl", "2e", 0.5496, 0.25, 0.6192], ["Cl", "2e", 0.5576, 0.25, 0.0876], ["Cl", "4f", 0.2384, 0.503, 0.6241], ["Cl", "4f", 0.2631, 0.0016, 0.1231]], "relaxed_in": "r²SCAN+U+rVV10 (U = 1.4 eV on Ti)", "starting_structure": "a guess, made by putting other elements into another crystal's structure, and relaxing or resizing it with learned potentials"}, "ground_state": {"method": "r²SCAN+U+rVV10", "program": "our DFT code", "energy_above_hull_meV_per_atom": 2, "magnetic_order": "antiferromagnetic"}, "run_times": {"this_property": ["Our DFT code, r²SCAN+U+rVV10 single point with Bader charges (20 atoms, 72 k-points, spin-polarised): 2.1 min on 16 vCPUs (Intel Xeon)."]}}